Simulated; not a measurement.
{"material": "TiB on CdTe(001)", "family": "metallic compounds on III–V and II–VI semiconductors", "design": {"semiconductor": "CdTe", "face": "(001)", "contact": "TiB"}, "name": "TiB on CdTe(001)", "semiconductor": "CdTe", "semiconductor_face": "(001)", "contact": "TiB", "contact_structure": "relaxed from COD 9008946", "contact_space_group": "Pnma", "spin": "none, so any magnetic order is left out", "terminating_element": null, "segregated_element": null, "method": "Periodic cells of alternating semiconductor and contact, each with two interfaces and its own orientation of the contact, which takes the strain. The learned potential PET-MAD chose each cell's endings and arrangement. Our DFT code then relaxed all but the semiconductor's middle in r²SCAN (PAW, 480 eV). A barrier joins r²SCAN's Fermi level to the bulk's HSE06 band edges through the electrostatic potential in that middle, with spin–orbit coupling in the valence edge. It and the interface energy are means of the cell's two interfaces. The interface energy is against the bulk semiconductor and the strained contact, whose strain energy is the learned potential's, at the chemical potentials given, which are in the middle of any range that is left free, and against the pure element for any added atoms. That with no reservoir has each cell at the potentials that favour it least, of those that the two crystals allow. A relaxation has settled once its forces are under 0.12 eV/Å and the next step promises under 0.03 eV, or once they are under 0.35 eV/Å and two steps have gained under 0.03 eV.", "check_against_measurements": {"summary": "This method failed its comparison with measurements on such contacts. Against 47 published barriers of cleanly laid contacts on III–V crystals, nearly all pure metals and two on an antimony-covered face, it was 0.30 eV off (root mean square), and 0.19 eV too low on average. The difference between two contacts on one crystal was 0.22 eV off, which is worse than the 0.17 eV of predicting none, though the difference between two semiconductors under one metal did beat that. These compounds, the ordered alloys and interface energies are unchecked. So these values are this method's, and aren't known to be a real contact's.", "properties": {}}, "notes": ["with one cell, the barrier is that of the arrangement found, and another search could give a different one", "every interface is clean and at 0 K; the search lets the outer 3 to 4 Å of each crystal mix, which for a reactive metal can take up most or all of the contact, as that may be only 11 Å thick", "the search is short and can miss the lowest arrangement, and the barriers have no image lowering or band bending", "the k-mesh is shifted to leave out the zone's centre, so states at a band's very edge aren't sampled; a negative barrier means that the Fermi level lies in the band, and its size is rough", "VASP supplied the band edges' small steps from the k-mesh to the true extrema, and the spin–orbit shift", "the comparison with measurements above has no II–VI crystal; in a separate one, electron barriers on ZnS, ZnTe and CdTe were nearly 0.4 eV too low"], "caution": "Some of these results are doubtful; see the notes after them.", "electron_barrier_eV": 0.42, "hole_barrier_eV": 0.82, "hse06_band_gap_eV": 1.24, "interface_energy_J_per_m2": 1.33, "interface_energy_with_no_reservoir_J_per_m2": 2.68, "values_are": "means over the cells", "cells_without_a_result": 0, "barrier_standard_error_eV": 0.14, "barrier_standard_error_is": "from the 0.14 eV by which such a contact's cells usually scatter", "chemical_potentials_against_the_elements_eV": {"Cd": -0.57, "Te": -0.57, "Ti": -0.9, "B": -0.9}, "cells": [{"contact_face": "(100)", "contact_strains_percent": [1.8, 1.5], "area_angstrom2": 86.1, "formula": "B60Cd28Te33Ti73", "electron_barrier_eV": 0.42, "hole_barrier_eV": 0.82, "interface_energy_J_per_m2": 1.33, "rough_electron_barriers_at_the_semiconductors_upper_and_lower_faces_from_the_field_in_its_middle_eV": [0.37, 0.47], "k_mesh": [4, 4, 1], "largest_force_eV_per_angstrom": 0.115, "relaxation_settled": true, "thickest_mixed_layer_angstrom": 0.1, "contact_atoms": 133, "contact_atoms_over_3.6_angstrom_from_the_semiconductors": 108, "structure_from_the_learned_potential": {"lattice_angstrom": [[9.278, 0.0, 0.0], [0.0, 9.278, 0.0], [-1.16, -0.002, 41.7]], "species": ["Ti", "Ti", "Ti", "Ti", "Ti", "Ti", "B", "B", "B", "B", "B", "B", "B", "B", "B", "B", "B", "B", "Ti", "Ti", "Ti", "Ti", "Ti", "Ti", "Ti", "Ti", "Ti", "Ti", "Ti", "Ti", "Te", "Te", "Te", "Te", "Te", "Cd", "Cd", "Cd", "Cd", "Te", "Te", "Te", "Te", "Cd", "Cd", "Cd", "Cd", "Te", "Te", "Te", "Te", "Cd", "Cd", "Cd", "Cd", "Te", "Te", "Te", "Te", "Cd", "Cd", "Cd", "Cd", "Te", "Te", "Te", "Te", "Cd", "Cd", "Cd", "Cd", "Te", "Te", "Te", "Te", "Cd", "Cd", "Cd", "Cd", "Te", "Te", "Te", "Te", "Cd", "Cd", "Cd", "Cd", "Ti", "Te", "Te", "Te", "Te", "Ti", "Ti", "Ti", "Ti", "Ti", "Ti", "Ti", "Ti", "Ti", "Ti", "Ti", "Ti", "B", "B", "B", "B", "B", "B", "B", "B", "B", "B", "B", "B", "Ti", "Ti", "Ti", "Ti", "Ti", "Ti", "Ti", "Ti", "Ti", "Ti", "Ti", "Ti", "B", "B", "B", "B", "B", "B", "B", "B", "B", "B", "B", "B", "Ti", "Ti", "Ti", "Ti", "Ti", "Ti", "Ti", "Ti", "Ti", "Ti", "Ti", "Ti", "B", "B", "B", "B", "B", "B", "B", "B", "B", "B", "B", "B", "Ti", "Ti", "Ti", "Ti", "Ti", "Ti", "Ti", "Ti", "Ti", "Ti", "Ti", "Ti", "B", "B", "B", "B", "B", "B", "B", "B", "B", "B", "B", "B", "Ti", "Ti", "Ti", "Ti", "Ti", "Ti"], "cartesian_positions_angstrom": [[3.527, 4.629, -15.922], [3.503, 1.51, -15.882], [3.504, 7.747, -15.883], [8.115, 7.718, -15.849], [8.114, 1.538, -15.849], [8.107, 4.628, -15.842], [0.993, 4.63, -14.992], [1.025, 7.734, -14.969], [1.024, 1.525, -14.969], [5.688, 1.539, -14.926], [5.688, 7.718, -14.926], [5.678, 4.629, -14.909], [0.115, 9.268, -14.58], [4.772, 3.083, -14.564], [4.773, 6.175, -14.564], [0.11, 6.173, -14.567], [0.109, 3.086, -14.567], [4.782, 9.268, -14.558], [2.369, 3.089, -14.031], [2.37, 6.168, -14.03], [7.01, 9.266, -13.789], [2.347, 9.267, -13.781], [7.002, 3.089, -13.76], [7.002, 6.166, -13.758], [4.559, 1.522, -12.866], [4.558, 7.736, -12.866], [0.089, 1.507, -12.849], [0.092, 7.75, -12.848], [4.415, 4.629, -12.842], [0.274, 4.63, -12.792], [6.954, 7.707, -11.434], [6.953, 1.554, -11.434], [6.97, 4.629, -11.428], [2.298, 2.708, -11.406], [2.309, 6.548, -11.406], [4.228, 9.269, -10.235], [0.389, 9.268, -10.213], [4.421, 4.633, -9.653], [0.23, 4.635, -9.641], [4.622, 2.199, -8.216], [4.625, 7.07, -8.215], [0.026, 2.204, -8.2], [0.031, 7.066, -8.197], [6.962, 2.307, -6.568], [6.964, 6.971, -6.567], [2.329, 2.317, -6.54], [2.334, 6.96, -6.538], [6.959, 4.639, -4.92], [6.959, 9.278, -4.92], [2.32, 4.639, -4.92], [2.32, 9.278, -4.92], [0.0, 0.0, -3.28], [0.0, 4.639, -3.28], [4.639, 0.0, -3.28], [4.639, 4.639, -3.28], [0.0, 2.32, -1.64], [0.0, 6.959, -1.64], [4.639, 2.32, -1.64], [4.639, 6.959, -1.64], [2.32, 6.959, 0.0], [2.32, 2.32, 0.0], [6.959, 6.959, 0.0], [6.959, 2.32, 0.0], [2.32, 9.278, 1.64], [2.32, 4.639, 1.64], [6.959, 9.278, 1.64], [6.959, 4.639, 1.64], [4.639, 4.639, 3.28], [4.639, 0.0, 3.28], [9.278, 4.639, 3.28], [9.278, 0.0, 3.28], [4.639, 6.959, 4.92], [4.639, 2.32, 4.92], [9.278, 6.959, 4.92], [9.278, 2.32, 4.92], [6.96, 2.354, 6.59], [6.961, 6.912, 6.586], [2.321, 2.389, 6.522], [2.321, 6.874, 6.523], [2.308, -0.006, 8.069], [6.962, 4.635, 8.222], [2.325, 4.632, 8.229], [6.949, 9.272, 8.273], [4.424, 9.283, 9.91], [0.2, -0.003, 9.917], [4.564, 4.644, 10.093], [0.106, 4.641, 10.1], [6.948, 9.278, 11.245], [6.964, 2.779, 11.387], [6.963, 6.496, 11.386], [2.328, 6.858, 11.449], [2.324, 2.412, 11.453], [4.633, 6.18, 12.852], [4.633, 3.08, 12.852], [0.003, 3.086, 12.854], [0.005, 6.178, 12.853], [4.518, 9.268, 12.861], [0.095, 9.268, 12.88], [2.306, 4.631, 13.668], [6.933, 4.632, 13.699], [6.924, 1.446, 13.816], [6.926, 7.819, 13.816], [2.274, 1.496, 13.973], [2.275, 7.767, 13.972], [9.143, 4.632, 14.55], [4.519, 4.631, 14.554], [9.157, 1.544, 14.588], [9.158, 7.719, 14.588], [4.521, 7.724, 14.593], [4.52, 1.538, 14.593], [8.23, 3.086, 14.93], [8.23, 6.178, 14.93], [3.606, 6.166, 14.948], [3.605, 3.097, 14.948], [8.26, 9.271, 14.978], [3.627, 9.271, 15.015], [5.806, 3.091, 15.84], [5.806, 6.17, 15.84], [1.154, 3.109, 15.857], [1.154, 6.152, 15.858], [5.795, 9.27, 15.889], [1.144, 9.27, 15.919], [3.483, 4.63, 16.736], [8.114, 4.63, 16.724], [3.479, 7.711, 16.762], [8.115, 7.714, 16.748], [3.479, 1.55, 16.763], [8.114, 1.548, 16.748], [1.286, 4.631, 17.642], [5.922, 4.631, 17.633], [1.286, 7.717, 17.66], [5.927, 7.72, 17.645], [1.286, 1.545, 17.66], [5.927, 1.542, 17.645], [2.194, 6.172, 17.996], [6.832, 6.173, 17.99], [2.198, 9.269, 18.011], [6.838, 9.269, 18.003], [2.194, 3.088, 17.996], [6.832, 3.087, 17.99], [0.004, 6.172, 18.895], [4.647, 6.172, 18.894], [0.002, 9.267, 18.898], [4.648, 9.267, 18.9], [0.004, 3.085, 18.895], [4.647, 3.085, 18.894], [2.328, 4.629, 19.776], [6.964, 4.629, 19.772], [2.33, 7.72, 19.78], [6.966, 7.72, 19.775], [2.33, 1.538, 19.779], [6.966, 1.538, 19.775], [9.149, 4.629, 20.67], [4.517, 4.629, 20.671], [9.15, 7.721, 20.672], [4.518, 7.721, 20.672], [9.15, 1.537, 20.672], [4.518, 1.537, 20.672], [3.611, 6.175, 21.03], [8.242, 6.175, 21.03], [3.612, 9.268, 21.031], [8.244, 9.268, 21.031], [3.611, 3.084, 21.03], [8.243, 3.084, 21.03], [1.155, 6.175, 21.916], [5.797, 6.174, 21.927], [1.157, 9.267, 21.917], [5.797, 9.267, 21.927], [1.155, 3.082, 21.916], [5.797, 3.082, 21.927], [3.484, 4.628, 22.809], [8.114, 4.628, 22.807], [3.483, 7.721, 22.807], [8.114, 7.721, 22.808], [3.483, 1.535, 22.807], [8.114, 1.535, 22.808], [1.283, 4.629, 23.689], [5.925, 4.629, 23.709], [1.286, 7.723, 23.693], [5.925, 7.721, 23.708], [1.287, 1.534, 23.693], [5.925, 1.536, 23.708], [2.196, 6.178, 24.032], [6.834, 6.173, 24.062], [2.195, 9.266, 24.04], [6.835, 9.266, 24.059], [2.196, 3.077, 24.032], [6.834, 3.082, 24.062], [0.003, 6.179, 24.941], [4.65, 6.174, 24.972], [0.002, 9.265, 24.947], [4.651, 9.265, 24.971], [0.004, 3.074, 24.942], [4.65, 3.078, 24.972]]}, "structure_relaxed_in_r2scan": {"lattice_angstrom": [[9.278, 0.0, 0.0], [0.0, 9.278, 0.0], [-1.163, -0.0, 41.729]], "species": ["Ti", "Ti", "Ti", "Ti", "Ti", "Ti", "B", "B", "B", "B", "B", "B", "B", "B", "B", "B", "B", "B", "Ti", "Ti", "Ti", "Ti", "Ti", "Ti", "Ti", "Ti", "Ti", "Ti", "Ti", "Ti", "Te", "Te", "Te", "Te", "Te", "Cd", "Cd", "Cd", "Cd", "Te", "Te", "Te", "Te", "Cd", "Cd", "Cd", "Cd", "Te", "Te", "Te", "Te", "Cd", "Cd", "Cd", "Cd", "Te", "Te", "Te", "Te", "Cd", "Cd", "Cd", "Cd", "Te", "Te", "Te", "Te", "Cd", "Cd", "Cd", "Cd", "Te", "Te", "Te", "Te", "Cd", "Cd", "Cd", "Cd", "Te", "Te", "Te", "Te", "Cd", "Cd", "Cd", "Cd", "Ti", "Te", "Te", "Te", "Te", "Ti", "Ti", "Ti", "Ti", "Ti", "Ti", "Ti", "Ti", "Ti", "Ti", "Ti", "Ti", "B", "B", "B", "B", "B", "B", "B", "B", "B", "B", "B", "B", "Ti", "Ti", "Ti", "Ti", "Ti", "Ti", "Ti", "Ti", "Ti", "Ti", "Ti", "Ti", "B", "B", "B", "B", "B", "B", "B", "B", "B", "B", "B", "B", "Ti", "Ti", "Ti", "Ti", "Ti", "Ti", "Ti", "Ti", "Ti", "Ti", "Ti", "Ti", "B", "B", "B", "B", "B", "B", "B", "B", "B", "B", "B", "B", "Ti", "Ti", "Ti", "Ti", "Ti", "Ti", "Ti", "Ti", "Ti", "Ti", "Ti", "Ti", "B", "B", "B", "B", "B", "B", "B", "B", "B", "B", "B", "B", "Ti", "Ti", "Ti", "Ti", "Ti", "Ti"], "cartesian_positions_angstrom": [[3.514, 4.631, -15.934], [3.484, 1.52, -15.891], [3.485, 7.742, -15.891], [8.106, 7.724, -15.877], [8.105, 1.538, -15.877], [8.093, 4.631, -15.874], [0.985, 4.631, -15.016], [1.025, 7.735, -14.994], [1.024, 1.526, -14.994], [5.672, 1.541, -14.953], [5.672, 7.721, -14.953], [5.677, 4.631, -14.926], [0.113, 9.27, -14.617], [4.771, 3.088, -14.579], [4.771, 6.174, -14.579], [0.1, 6.176, -14.589], [0.1, 3.086, -14.588], [4.774, 9.27, -14.592], [2.355, 3.106, -14.012], [2.355, 6.155, -14.013], [6.993, 9.27, -13.83], [2.318, 9.27, -13.753], [6.99, 3.083, -13.781], [6.99, 6.179, -13.781], [4.566, 1.506, -12.891], [4.567, 7.756, -12.891], [0.089, 1.49, -12.88], [0.089, 7.772, -12.88], [4.413, 4.631, -12.856], [0.299, 4.631, -12.821], [6.951, 7.712, -11.456], [6.949, 1.551, -11.456], [7.022, 4.631, -11.426], [2.32, 2.692, -11.393], [2.322, 6.569, -11.394], [4.208, 9.272, -10.253], [0.437, 9.272, -10.248], [4.426, 4.635, -9.664], [0.271, 4.634, -9.61], [4.624, 2.192, -8.194], [4.626, 7.079, -8.194], [0.023, 2.188, -8.184], [0.024, 7.082, -8.184], [6.957, 2.311, -6.563], [6.958, 6.968, -6.562], [2.329, 2.319, -6.54], [2.33, 6.96, -6.54], [6.959, 4.639, -4.92], [6.959, 9.278, -4.92], [2.32, 4.639, -4.92], [2.32, 9.278, -4.92], [0.0, 0.0, -3.28], [0.0, 4.639, -3.28], [4.639, 0.0, -3.28], [4.639, 4.639, -3.28], [0.0, 2.32, -1.64], [0.0, 6.959, -1.64], [4.639, 2.32, -1.64], [4.639, 6.959, -1.64], [2.32, 6.959, 0.0], [2.32, 2.32, 0.0], [6.959, 6.959, 0.0], [6.959, 2.32, 0.0], [2.32, 9.278, 1.64], [2.32, 4.639, 1.64], [6.959, 9.278, 1.64], [6.959, 4.639, 1.64], [4.639, 4.639, 3.28], [4.639, 0.0, 3.28], [9.278, 4.639, 3.28], [9.278, 0.0, 3.28], [4.639, 6.959, 4.92], [4.639, 2.32, 4.92], [9.278, 6.959, 4.92], [9.278, 2.32, 4.92], [6.958, 2.351, 6.585], [6.958, 6.919, 6.584], [2.319, 2.379, 6.524], [2.319, 6.89, 6.524], [2.316, -0.004, 8.103], [6.964, 4.635, 8.211], [2.32, 4.635, 8.202], [6.962, 9.275, 8.26], [4.464, 9.274, 9.924], [0.183, -0.002, 9.946], [4.552, 4.639, 10.102], [0.101, 4.637, 10.117], [6.961, 9.274, 11.331], [6.957, 2.786, 11.392], [6.958, 6.483, 11.391], [2.31, 6.858, 11.42], [2.313, 2.413, 11.421], [4.625, 6.192, 12.853], [4.625, 3.071, 12.853], [0.004, 3.046, 12.858], [0.004, 6.216, 12.86], [4.527, 9.271, 12.873], [0.124, 9.27, 12.895], [2.31, 4.631, 13.632], [6.938, 4.632, 13.702], [6.927, 1.448, 13.806], [6.926, 7.815, 13.806], [2.284, 1.488, 13.939], [2.284, 7.775, 13.94], [9.159, 4.631, 14.531], [4.526, 4.632, 14.543], [9.162, 1.539, 14.599], [9.161, 7.723, 14.599], [4.519, 7.72, 14.596], [4.519, 1.542, 14.597], [8.244, 3.083, 14.926], [8.244, 6.18, 14.926], [3.607, 6.165, 14.941], [3.607, 3.098, 14.941], [8.271, 9.27, 14.976], [3.629, 9.271, 15.013], [5.809, 3.091, 15.843], [5.81, 6.172, 15.842], [1.164, 3.102, 15.854], [1.164, 6.16, 15.854], [5.802, 9.27, 15.897], [1.145, 9.27, 15.924], [3.485, 4.631, 16.732], [8.121, 4.631, 16.722], [3.484, 7.71, 16.762], [8.118, 7.708, 16.753], [3.484, 1.553, 16.762], [8.118, 1.554, 16.752], [1.288, 4.631, 17.631], [5.92, 4.631, 17.629], [1.286, 7.716, 17.65], [5.926, 7.719, 17.639], [1.286, 1.546, 17.65], [5.926, 1.543, 17.639], [2.193, 6.174, 18.003], [6.831, 6.173, 17.997], [2.197, 9.27, 18.019], [6.84, 9.27, 18.01], [2.193, 3.088, 18.003], [6.831, 3.089, 17.997], [-0.012, 6.172, 18.896], [4.63, 6.176, 18.896], [-0.006, 9.27, 18.899], [4.634, 9.27, 18.895], [-0.012, 3.09, 18.896], [4.63, 3.086, 18.896], [2.311, 4.631, 19.78], [6.949, 4.631, 19.772], [2.314, 7.721, 19.779], [6.953, 7.722, 19.778], [2.314, 1.54, 19.779], [6.953, 1.54, 19.778], [9.149, 4.631, 20.67], [4.513, 4.631, 20.67], [9.149, 7.722, 20.67], [4.513, 7.724, 20.67], [9.149, 1.539, 20.67], [4.513, 1.538, 20.67], [3.605, 6.177, 21.038], [8.242, 6.176, 21.037], [3.605, 9.27, 21.037], [8.243, 9.27, 21.037], [3.605, 3.084, 21.038], [8.242, 3.085, 21.037], [1.165, 6.179, 21.925], [5.801, 6.176, 21.933], [1.167, 9.27, 21.921], [5.803, 9.27, 21.936], [1.165, 3.082, 21.925], [5.801, 3.085, 21.933], [3.489, 4.63, 22.812], [8.12, 4.63, 22.812], [3.489, 7.726, 22.809], [8.121, 7.722, 22.811], [3.489, 1.535, 22.809], [8.121, 1.539, 22.812], [1.284, 4.63, 23.695], [5.918, 4.63, 23.712], [1.285, 7.723, 23.698], [5.919, 7.723, 23.709], [1.285, 1.538, 23.698], [5.919, 1.538, 23.71], [2.19, 6.182, 24.059], [6.832, 6.175, 24.075], [2.188, 9.27, 24.066], [6.832, 9.27, 24.07], [2.19, 3.08, 24.06], [6.832, 3.086, 24.075], [-0.017, 6.182, 24.949], [4.64, 6.176, 24.977], [-0.008, 9.27, 24.958], [4.634, 9.27, 24.967], [-0.017, 3.08, 24.95], [4.64, 3.085, 24.977]]}}], "notes_on_the_results": {"notes": ["in cell 1 the two interfaces together are rich in the semiconductor's anions, as the search could choose among a face's endings and add atoms; a real contact with fewer to draw on could have another barrier", "the search could add or remove atoms at the chemical potentials given, as if from a reservoir, and the interface energy includes what that gained; had the two crystals been their only source, with pure elements left over, the same cells would give 2.68 J/m², or less if those elements reacted in turn", "the calculated gap is 0.2 to 0.4 eV narrower than the measured one"]}, "run_times": ["structure search with the learned potential PET-MAD, 2 runs (173 to 194 atoms): 1,102 to 1,792 s each on 16 vCPUs (AMD EPYC, Intel Xeon).", "r²SCAN relaxation in our DFT code (194 atoms): 412 s on 16 vCPUs (AMD EPYC).", "r²SCAN single point in our DFT code (194 atoms): 568 s on 60 vCPUs (AMD EPYC)."]}